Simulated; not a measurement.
{"material": "amorphous Ge₃₀Te₄₃Se₂₇", "family": "infrared chalcogenide glasses", "design": {"base": "Te", "second": "Ge", "second_percent": 30, "third": "Se", "third_percent": 27, "fourth": null, "fourth_percent": 0}, "nominal_atomic_percent": {"Ge": 30.0, "Se": 27.0, "Te": 43.0}, "method": "One cell of this glass, which learned potentials quenched from the melt and DFT then relaxed. One cell's values scatter about the glass's. The melts were cooled under a load, which was chosen to bring six trial glasses near their measured densities. So fast a quench leaves more disorder than a real glass has, and the composition may really crystallise or unmix. The cells were relaxed in r²SCAN+rVV10 at one k-point, without spin, first by VASP and then more tightly by our DFT code, which moved this cell's atoms by up to 0.05 Å. The density, the neighbours, the spectrum and HSE06's levels are our DFT code's, of the cells as it left them. The moduli, the formation energy and any dielectric constant are VASP's, of the cells as VASP had left them. A cell counts as relaxed if no force is over 0.15 eV/Å. A learned potential proposes how the ions follow a strain or a field, and directions in which it slides are pinned. That can leave one cell's modulus a fifth too high. The moduli are Voigt's averages, an upper bound. Neighbours are counted within 0.4 Å of the sum of their covalent radii but not across four-membered rings, and their means are over the atoms. The mean bond length averages each kind of bond's median. The formation energy is from the elements' crystals and molecules, whose runs had their own cutoff and k-meshes, with no correction. The electrons' responses are plain r²SCAN's. The spectrum is our DFT code's, of independent electrons on a 2×2×2 mesh, with the empty bands raised by HSE06's shift. Tauc's line is fitted where α is 100,000 to 400,000 per cm. The index is at 1550 nm, from that spectrum alone. The index leaves out the defects' absorption, below the Tauc gap or under 0.25 eV in r²SCAN. From that cut up to the foot of the range of Tauc's fit, or to 0.2 eV above the cut if that is higher, ε₂ is capped by a curve of Tauc's form, (1 − cut/E)², which is scaled to meet the spectrum there, so that ε₂ falls to zero with no step. That shape is a choice. The cut, and the share of ε₂ that the cap keeps, are the whole glass's. A nearly gapless cell's index can be a fifth from the others'. In plain r²SCAN this cell's gap is 0.28 eV at Γ, but 0.14 eV on the spectrum's mesh, so a gap at Γ overstates its band gap.", "check_against_measurements": {"summary": "Against measurements on chalcogenide films and glasses, this method's mean error, and its root-mean-square error in a change, were: density 3% low and 4% (32 cases, and 1 with no value); Young's modulus 14% low and 20% (32 cases); index 7% high and 11% (18 cases); dielectric constant κ 4% high and 24% (8 cases, and 2 with no value); Tauc gap 22% low and 29% (27 cases). Over amorphous materials of all sorts, they were 1% high and 2% for 50 bond lengths, and 1% high and 13% for 53 coordination numbers. Between like materials the Tauc gap did no better than predicting no change. There were too few cases to judge dielectric constant κ. No formation energy or thermal conductivity was compared. The check didn't have the cap on the spectrum, or our DFT code's relaxation, spectra and levels, so the errors with those are untested.", "properties": {"density": {"bar": "met", "least_change_taken_as_resolved": "10%"}, "Young's modulus": {"bar": "missed, with an error in a change of 20%, against a bar of 13% and 44% for predicting no change", "least_change_taken_as_resolved": "22%"}, "refractive index": {"bar": "missed, with an error in a change of 11%, against a bar of 3.5% and 22% for predicting no change", "least_change_taken_as_resolved": "13%"}, "mean bond length": {"bar": "missed, with an error in a change of 2.7% among films, against a bar of 2% and 22% for predicting no change", "least_change_taken_as_resolved": "4%"}, "mean coordination number": {"bar": "missed, with an error in a change of 13% (15% among films), against a bar of 10% and 69% for predicting no change", "least_change_taken_as_resolved": "17%"}}, "failed": {"Tauc gap, between like materials": "an error in a change of 29%, against a bar of 9% and 24% for predicting no change"}}, "atoms_in_the_cell": {"Ge": 30, "Se": 27, "Te": 43}, "density_g_per_cm3": 5.092, "youngs_modulus_gpa": null, "mean_coordination": 2.64, "mean_bond_length_angstrom": 2.551, "formation_energy_ev_per_atom": -0.028, "refractive_index": 3.585, "tauc_gap_ev": 0.924, "bulk_modulus_gpa": null, "shear_modulus_gpa": null, "hse06_gap_between_levels_at_gamma_ev": 0.435, "failures": ["It gave no response to a field. As VASP had left it, its gap in r²SCAN is under 0.25 eV, which is too narrow for a finite field."], "structure_from_the_learned_potential": {"cubic_cell_side_angstrom": 14.766, "positions_angstrom": {"Ge": [[14.695, 5.485, 3.102], [13.834, 12.439, 0.711], [9.141, 3.528, 6.655], [6.855, 2.801, 0.382], [3.271, 6.186, 1.421], [13.124, 2.074, 8.739], [13.128, 0.253, 10.547], [7.805, 9.817, 4.489], [10.738, 10.19, 5.487], [1.054, 10.74, 4.792], [10.762, 11.187, 13.802], [13.826, 4.623, 9.392], [3.876, 3.884, 13.293], [4.217, 3.987, 8.995], [9.479, 1.422, 2.142], [4.599, 0.192, 11.886], [5.647, 12.391, 8.649], [14.081, 3.275, 5.88], [12.057, 5.318, 0.223], [10.36, 5.806, 9.348], [9.281, 13.189, 11.195], [13.027, 12.597, 4.31], [4.777, 8.148, 4.098], [0.488, 13.206, 12.187], [4.409, 11.698, 3.073], [9.318, 2.084, 10.341], [8.483, 3.101, 3.652], [5.836, 14.151, 1.829], [4.674, 0.81, 7.805], [13.109, 7.454, 6.593]], "Se": [[8.466, 10.869, 14.347], [11.541, 8.043, 4.932], [14.396, 11.3, 13.444], [10.138, 4.459, 4.711], [5.9, 11.187, 4.889], [14.31, 0.594, 12.609], [5.855, 2.283, 9.309], [2.91, 2.013, 12.199], [12.091, 5.436, 7.606], [3.407, 3.855, 0.852], [2.566, 10.249, 2.907], [7.586, 2.091, 5.606], [5.251, 1.002, 0.211], [10.445, 8.053, 10.156], [4.068, 14.045, 3.482], [0.872, 4.489, 7.586], [12.378, 5.752, 2.577], [5.95, 13.954, 6.685], [14.352, 13.008, 9.966], [6.594, 3.962, 2.466], [3.617, 5.972, 3.749], [12.421, 11.604, 6.424], [8.724, 10.054, 6.711], [14.325, 1.064, 6.942], [10.786, 0.361, 11.56], [9.062, 2.038, 14.675], [5.41, 11.952, 0.93]], "Te": [[10.944, 11.232, 11.224], [5.346, 10.889, 11.857], [11.886, 8.992, 14.619], [2.604, 5.895, 12.231], [0.726, 13.548, 4.33], [8.338, 7.684, 11.543], [2.919, 9.472, 11.467], [1.835, 2.939, 9.46], [7.945, 13.785, 9.077], [14.657, 4.131, 12.699], [12.665, 2.89, 14.347], [8.074, 5.304, 8.222], [6.933, 9.621, 10.049], [9.482, 5.644, 0.108], [9.6, 8.114, 1.403], [2.714, 11.365, 6.881], [2.585, 9.482, 14.229], [13.279, 10.647, 2.554], [7.439, 7.374, 3.735], [8.196, 14.035, 2.898], [2.896, 13.215, 13.23], [2.907, 8.837, 7.838], [4.599, 6.201, 10.33], [12.06, 1.367, 2.537], [7.842, 13.167, 13.414], [1.227, 13.743, 1.479], [4.782, 7.998, 0.271], [4.355, 4.634, 6.484], [13.278, 6.591, 12.97], [0.78, 3.07, 3.602], [3.469, 2.049, 5.861], [11.29, 14.471, 4.632], [10.918, 4.121, 11.222], [0.532, 6.947, 5.27], [6.436, 4.236, 13.02], [0.174, 7.347, 10.163], [10.567, 1.636, 7.943], [3.487, 13.991, 9.533], [5.27, 7.79, 6.817], [0.825, 6.933, 1.136], [9.802, 10.884, 3.155], [13.593, 9.112, 8.541], [11.476, 13.434, 0.216]]}}, "structure_relaxed_by_dft": {"cubic_cell_side_angstrom": 14.729, "positions_angstrom": {"Ge": [[14.643, 5.419, 3.036], [13.773, 12.401, 0.791], [9.113, 3.62, 6.642], [6.775, 2.782, 0.34], [3.197, 6.09, 1.336], [13.056, 2.058, 8.835], [13.131, 0.282, 10.677], [7.745, 9.749, 4.554], [10.695, 10.168, 5.504], [1.045, 10.742, 4.926], [10.754, 11.151, 13.834], [13.716, 4.612, 9.284], [3.825, 3.889, 13.141], [4.244, 3.928, 8.929], [9.42, 1.484, 2.15], [4.712, 0.187, 11.748], [5.704, 12.321, 8.565], [13.992, 3.203, 5.937], [11.988, 5.43, 0.135], [10.308, 5.896, 9.255], [9.317, 13.149, 11.129], [13.005, 12.582, 4.319], [4.718, 8.074, 3.969], [0.613, 13.184, 12.25], [4.379, 11.647, 3.168], [9.289, 2.121, 10.306], [8.415, 3.177, 3.608], [5.85, 14.101, 1.884], [4.766, 0.75, 7.718], [13.157, 7.458, 6.467]], "Se": [[8.451, 10.823, 14.298], [11.63, 8.109, 4.792], [14.494, 11.272, 13.523], [10.071, 4.564, 4.7], [5.759, 10.956, 5.035], [14.338, 0.564, 12.728], [5.916, 2.23, 9.228], [2.939, 1.955, 12.073], [12.044, 5.455, 7.506], [3.19, 3.772, 0.692], [2.506, 10.235, 2.992], [7.539, 2.202, 5.603], [5.226, 0.929, 0.217], [10.405, 8.115, 10.079], [4.112, 13.99, 3.578], [0.874, 4.466, 7.605], [12.33, 5.714, 2.518], [6.056, 13.876, 6.595], [14.397, 13.053, 10.03], [6.473, 3.933, 2.424], [3.58, 5.852, 3.647], [12.325, 11.643, 6.461], [8.708, 9.892, 6.759], [14.4, 1.044, 7.144], [10.747, 0.431, 11.576], [9.003, 2.044, 14.631], [5.485, 11.86, 1.071]], "Te": [[11.03, 11.228, 11.27], [5.308, 11.005, 11.763], [11.887, 8.959, 14.68], [2.655, 5.929, 12.038], [0.738, 13.56, 4.457], [8.309, 7.698, 11.479], [2.887, 9.579, 11.507], [1.914, 2.81, 9.444], [8.023, 13.695, 8.963], [14.576, 4.261, 12.425], [12.745, 3.028, 14.213], [8.0, 5.331, 8.235], [6.79, 9.53, 9.986], [9.392, 5.676, 0.126], [9.546, 8.094, 1.525], [2.685, 11.203, 7.025], [2.629, 9.453, 14.263], [13.216, 10.579, 2.586], [7.427, 7.309, 3.75], [8.208, 14.032, 2.933], [3.028, 13.241, 13.224], [2.789, 8.541, 7.7], [4.769, 6.112, 10.286], [11.984, 1.521, 2.634], [7.825, 13.102, 13.307], [1.101, 13.766, 1.649], [4.775, 7.835, 0.215], [4.311, 4.57, 6.42], [13.178, 6.767, 12.824], [0.698, 2.971, 3.631], [3.382, 1.941, 5.887], [11.38, 14.564, 4.72], [10.885, 4.217, 11.127], [0.614, 6.869, 5.18], [6.391, 4.203, 12.919], [0.021, 7.233, 9.998], [10.544, 1.661, 7.9], [3.539, 13.925, 9.454], [5.221, 7.637, 6.683], [0.791, 6.966, 1.109], [9.702, 10.903, 3.21], [13.505, 9.14, 8.433], [11.443, 13.419, 0.235]]}}, "structure_as_vasp_had_left_it": {"cubic_cell_side_angstrom": 14.739, "positions_angstrom": {"Ge": [[14.656, 5.426, 3.04], [13.782, 12.412, 0.799], [9.116, 3.633, 6.647], [6.772, 2.777, 0.339], [3.193, 6.084, 1.33], [13.071, 2.066, 8.85], [13.151, 0.29, 10.697], [7.736, 9.74, 4.564], [10.692, 10.163, 5.508], [1.037, 10.739, 4.932], [10.766, 11.163, 13.842], [13.725, 4.622, 9.296], [3.823, 3.888, 13.141], [4.247, 3.926, 8.929], [9.428, 1.496, 2.153], [4.731, 0.191, 11.752], [5.726, 12.323, 8.567], [13.998, 3.211, 5.939], [11.998, 5.44, 0.134], [10.314, 5.914, 9.254], [9.339, 13.161, 11.127], [13.002, 12.59, 4.326], [4.703, 8.076, 3.964], [0.624, 13.196, 12.269], [4.384, 11.647, 3.188], [9.295, 2.131, 10.317], [8.417, 3.19, 3.609], [5.858, 14.104, 1.895], [4.778, 0.744, 7.714], [13.167, 7.469, 6.468]], "Se": [[8.46, 10.825, 14.294], [11.649, 8.119, 4.778], [14.515, 11.283, 13.541], [10.068, 4.585, 4.702], [5.742, 10.932, 5.066], [14.356, 0.568, 12.754], [5.927, 2.229, 9.228], [2.943, 1.95, 12.071], [12.052, 5.464, 7.505], [3.179, 3.764, 0.682], [2.504, 10.238, 2.995], [7.544, 2.21, 5.606], [5.225, 0.917, 0.22], [10.409, 8.137, 10.077], [4.117, 13.993, 3.59], [0.878, 4.474, 7.611], [12.338, 5.71, 2.522], [6.078, 13.88, 6.593], [14.423, 13.072, 10.046], [6.466, 3.933, 2.423], [3.572, 5.843, 3.645], [12.308, 11.654, 6.47], [8.711, 9.848, 6.769], [14.41, 1.049, 7.151], [10.76, 0.439, 11.591], [9.005, 2.046, 14.639], [5.513, 11.848, 1.101]], "Te": [[11.056, 11.241, 11.277], [5.307, 11.019, 11.772], [11.9, 8.967, 14.69], [2.647, 5.931, 12.04], [0.731, 13.569, 4.47], [8.314, 7.706, 11.478], [2.886, 9.58, 11.516], [1.914, 2.802, 9.44], [8.048, 13.703, 8.951], [14.589, 4.267, 12.431], [12.743, 3.032, 14.215], [7.999, 5.344, 8.242], [6.788, 9.541, 9.988], [9.397, 5.679, 0.134], [9.549, 8.106, 1.528], [2.686, 11.215, 7.027], [2.633, 9.457, 14.278], [13.216, 10.583, 2.589], [7.419, 7.309, 3.728], [8.221, 14.049, 2.942], [3.045, 13.25, 13.237], [2.797, 8.552, 7.717], [4.769, 6.116, 10.287], [11.997, 1.533, 2.639], [7.826, 13.104, 13.297], [1.1, 13.78, 1.659], [4.781, 7.83, 0.217], [4.315, 4.569, 6.415], [13.188, 6.782, 12.827], [0.7, 2.973, 3.632], [3.388, 1.931, 5.881], [11.382, 14.583, 4.728], [10.891, 4.237, 11.134], [0.623, 6.877, 5.189], [6.392, 4.201, 12.924], [0.019, 7.25, 10.006], [10.556, 1.67, 7.905], [3.555, 13.927, 9.458], [5.222, 7.625, 6.685], [0.79, 6.977, 1.108], [9.686, 10.915, 3.222], [13.504, 9.157, 8.436], [11.452, 13.434, 0.237]]}}, "notes_on_the_results": {"why_null": "Values of youngs_modulus_gpa, bulk_modulus_gpa and shear_modulus_gpa that aren't known to be sound are left out."}, "run_times": ["melt and quench on a learned NEP in LAMMPS, and an anneal on PET-MAD-S 1.6, 6 runs (100 atoms): 646 to 679 s each on 4 vCPUs (Intel Xeon).", "r²SCAN+rVV10 relaxation in our DFT code, 6 runs (100 atoms): 123 to 372 s each on 8 vCPUs (AMD EPYC).", "r²SCAN optical spectrum and HSE06 levels in our DFT code, 6 runs (100 atoms): 131 to 236 s each on 16 vCPUs (AMD EPYC, Intel Xeon)."]}